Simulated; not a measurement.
{"formula": "Fr2NaCmCl6", "space_group": "Fm-3m", "property": "refractive index and optical absorption", "method": {"name": "r²SCAN+rVV10 by independent particles, moved to HSE06's gap, without excitons, local fields, phonons or spin–orbit coupling", "program": "dft", "known_error": "We have no test on magnets, and in our tests on 54 other crystals with direct gaps over 1.2 eV, it missed the refractive index measured below the gap by 3% on average."}, "notes": ["In a magnet one shift for all transitions is crude, and those within an ion's own shell, which colour many such crystals, are missing. If p, d or f levels of Cm form a band edge, spin–orbit coupling mixes them, which can brighten a weak or forbidden transition, though not one that parity forbids. r²SCAN+rVV10 misplaces the f levels of Cm, so the transitions from or to them are unreliable.", "Spin–orbit coupling, which is left out, narrows the band gap by an estimated 0.50 eV, and may move the onsets by as much.", "The onsets share the error of HSE06's gap. We have no test on such magnets, and in our tests on four magnetic dioxides of actinides HSE06 missed the measured gap by 0.3 eV on average.", "The remaining notes are on the crystal's structure and ground state.", "Nearly all the compounds of Cm and Fr from which the hull is built are copies of like elements' compounds, so a missing competing phase is likelier than usual.", "The gap of a halide in r²SCAN+rVV10 is typically 25 to 35% too narrow, by our tests.", "With spin–orbit coupling a gap in r²SCAN+rVV10 is usually too narrow, so it needn't be nearer the real one than the gap without.", "r²SCAN+rVV10 can choose the wrong magnetic order, or give one to a crystal that really has none."], "caution": "The crystal's structure or ground state is in some doubt; see the notes after the results.", "structure": {"cell": {"a": 10.805}, "sites": [["Fr", "8c", 0.25, 0.25, 0.25], ["Na", "4a", 0, 0, 0], ["Cm", "4b", 0.5, 0.5, 0.5], ["Cl", "24e", 0.2514, 0, 0]], "relaxed_in": "r²SCAN+rVV10", "starting_structure": "a guess, made by putting other elements into another crystal's structure, with its cell estimated from like compounds, by learned potentials and a fit to DFT's volumes"}, "values": {"refractive_index_at_long_wavelengths": 1.69, "electronic_permittivity": 2.85, "refractive_index_at_589_nm": 1.71, "abbe_number": 50, "onset_of_direct_absorption_at_1_per_μm_eV": 6.35, "onset_above_band_gap_eV": 0.16, "onset_of_direct_absorption_at_10_per_μm_eV": 6.54, "direct_absorption_at_589_nm_per_μm": 0, "efficiency_of_an_ideal_solar_cell_0.5_μm_thick_by_direct_absorption_percent": 0.0}, "ground_state": {"method": "r²SCAN+rVV10", "program": "dft", "energy_above_hull_meV_per_atom": 0, "magnetic_order": "ferromagnetic", "kind_of_order_is_decided_in_this_method": false}, "notes_on_the_results": {"notes": ["Every transition is moved up by 1.56 eV, which makes the least direct gap 6.20 eV, as in HSE06. That is also its band gap.", "The transition across r²SCAN+rVV10's least direct gap, at Γ, is forbidden or nearly so: its Kane energy 2|p|²/m is under 0.01 eV. The first transition at that point whose mean Kane energy is 1 eV or more lies 0.52 eV higher.", "Up to 13 eV, the mean ε₂, smoothed by 0.1 eV, has peaks of 2.1 at 7.6 eV, 3.3 at 8.8 eV, 3.7 at 10.1 eV and 4.2 at 12.1 eV.", "The remaining notes are on the crystal's structure and ground state.", "The magnetic order is undecided, since the lowest states are too close to rank with confidence. The spins lie 7.6 Å or more apart and hardly couple, so they would be paramagnetic at all but the lowest temperatures.", "The gap depends on the order: in r²SCAN+rVV10 and on the same k-points, another state, with opposed spins and no net moment, has a gap that is 0.07 eV wider."]}, "run_times": {"this_property": ["HSE06 single point with band energies (10 atoms, 16 k-points, bands at 2 k-points, spin-polarised): 2.3 min on 16 vCPUs (Intel Xeon).", "r²SCAN+rVV10 single point with independent-particle optics, 2 runs (10 atoms, 128 k-points, spin-polarised): 1.9 min (1 k-point for the optics, 43 empty bands) and 14 min (68 empty bands, k·p interpolation between the k-points) on 4 vCPUs (Intel Xeon).", "Together these used 99 vCPU-minutes."]}}